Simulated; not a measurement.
{"defect": "a dangling bond on N, backed by two Si", "passivant": "H", "place": "2.9 Å into the amorphous Si₃N₄ from interface 2, Si₃N₄ under SiO₂", "stack": "SiO₂ on Si₃N₄ (model 2)", "series": ["H on the dangling bonds in a stack of SiO₂ on Si₃N₄ (model 2)"], "model": "The clean cell has 264 atoms and is 11.3 × 11.3 Å in the plane. It repeats 14 Å of amorphous Si₃N₄ and 12 Å of amorphous SiO₂, with no vacuum. The two glasses are one small, fully bonded network, of about 2.8 g/cm³ in the nitride and 2.3 in the oxide. 11% of the nitride's atoms are H, which its band edges and permittivity leave out. The cell is one of 48 networks that were annealed by switching bonds under a model of springs, with 17 H atoms on chosen sorts of site. The learned potential PET-MAD relaxed the lowest, and r²SCAN chose among eight for a low energy, a clean gap and a usual density. The cell was aged until 47 anneals and pushes with PET-MAD proposed nothing that r²SCAN put 0.01 eV lower. r²SCAN then relaxed its atoms and its period. A real interface has many local structures, and this is only one.", "method": "Plane-wave PAW DFT in our DFT code, with waves that fade out about a cutoff of 510 eV and end at 561, the one k-point (¼, ¼, ¼) and 0.01 eV of Gaussian smearing. The meta-GGA r²SCAN and the screened hybrid HSE06 each relaxed all the atoms, at a fixed lattice. The learned potential PET-MAD, which knows no charge, relaxed 11 starts of the bare defect and 14 with the passivant, and proposed their forms. Rough neutral single points, and then the relaxed states' orbitals, suggested which charges could be stable with the Fermi level between about -0.3 and 4.7 eV on HSE06's scale below. No charge past ±4 was tried, nor past ±2 in a cell that differs from the clean one only by an O atom or an added H. r²SCAN relaxed the likeliest forms, and any that were built by rule, with the charge +3, +2, +1, 0 or −1 when bare and +2 or 0 with the passivant. In each charge that the passivated one held, it also relaxed any new form among the lowest two that another learned potential found from those forms and 32 or more distortions. HSE06 relaxed the lowest of them, and further starts. Each charge's lowest state was then solved again with a free spin and a search for lower electronic states. A charge counts only if it stays at the defect, and its periodic images are removed by this study's own solution of Komsa and Pasquarello's model for layered dielectrics. The single points are only of the charges that HSE06 holds. So small a cell can't show a shallow level. A layer's band edges are calculated apart, in the same functional on a k-mesh, and lined up by the potential at its inner atoms. They are the bulk material's, and lack a thin layer's confinement, though a monolayer's are those of the lone sheet. A crystal's have r²SCAN's shift from spin–orbit coupling, which nothing else has, and a glass's lie in the tails of its bands. No energy has vibrations or temperature.", "known_errors": "Against 10 measured activation energies of H₂'s reaction with dangling bonds and of the H's loss, with zero-point terms, HSE06 was 0.35 eV off on average (16% of their size). That missed our marks, but beat predicting no change between like cases. The others' mean misses were: HISS 0.36 eV (17%), r²SCAN 0.39 eV (18%). At the Si and Ge of a channel, its barriers counted from H₂ in the gas were on average 0.33 eV too low (21%), and its energies to free an H atom 0.48 eV too high (18%). Some of the measured barriers count from H₂ dissolved in the oxide, which could move that first error by 0.1 eV (6%) either way. Those are all in Si, SiGe, SiC or SiO₂, and no other material's, passivant's or step's energy was checked. r²SCAN's anharmonic X–H stretches were on average 2.6% from 12 measured ones, some of them on free surfaces. That failed our check, as it did no better between like cases than predicting no change. Against 10 measured levels of dangling bonds at Si and SiC under SiO₂, HSE06 was 0.58 eV off on average (28% of the gap). That failed our check, as it did no better between like cases than predicting no change. On Si its +1/0 levels were on average 0.31 eV too low (28%), and its 0/−1 levels 0.13 eV too high (12%). On SiC those of a C adatom over a second-layer C, which may not be the measured centre, were 2.01 eV too high (62%). Against 46 measured levels of main-group defects in bulk crystals, placed in the middle of such stacks' channels, HSE06 gave a value for 43, and was 0.13 eV off on average (7% of the gap). That missed our marks, but beat predicting no change between like cases. Against 24 measured levels of transition metals placed likewise, HSE06 was 0.18 eV off on average (13% of the gap). That passed our check. Against 9 measured levels in insulators, which are less surely assigned, HSE06 gave a value for 7, and was 0.54 eV off on average (8% of the insulator's calculated gap), mostly too low. That missed our marks, but beat predicting no change between like cases. Against 36 measured valence offsets at insulators, HSE06 was 0.73 eV off on average (36% of their size), mostly too low. That missed our marks, but beat predicting no change between like cases. HSE06's isotropic hyperfine couplings were a median of 22% from 9 measured ones. That missed our marks, but beat predicting no change between like cases. This stack's HSE06 barrier for holes from amorphous Si₃N₄ into amorphous SiO₂, as a mean over its interfaces, is 0.03 eV (1%) over one laboratory's measurement. At the nitride's K centre (a dangling bond on Si with three N behind it), HSE06 had the neutral's spin on that Si, as measured, at 6 of 6 sites, and the measured negative U at 2 of 6 sites (with no value at 1). The mean of its two levels was 1.22 eV too low (27% of the gap). This is no independent check. A 4×4 k-mesh moved r²SCAN's formation energies of seven defects by up to 0.03 eV (about 1%) in a stack on Si that is 12 Å wide, and a Si vacancy's by 0.18 eV (about 5%) in one of 11 Å. The search for forms had one round unless the method says two, and it can miss a lower one, above all in a glass. After one round, a harder search put some charge over 0.1 eV lower in r²SCAN in 18 of 70 random defects, by 0.55 eV on average (19% of those formation energies) and up to 1.3. After two, a third round did so in 8 of 50 others, by 0.47 eV on average (23% of those formation energies) and up to 1.0. A state with fewer than two unpaired electrons had our DFT code's light search for lower electronic states, and its standard one lowered none of 180 such states. In 139 defects, VASP's r²SCAN levels on the same structures differed by 0.02 eV on average (0.8% of the first layer's HSE06 gap). In 73 cases drawn at random, a wider search from another seed found a passivated form over 0.1 eV lower in r²SCAN for 21, by up to 3.44 eV (74% of its binding energy). In 69 cases, VASP's r²SCAN binding energy on the same structures differed by 0.03 eV on average (0.5%).", "notes": ["The passivated site is the clean stack's own, which was built round this H.", "In each charge the search preferred forms in which the passivant stays as a cap on that atom. One with other bonds can be lower.", "Bare: A level within about 1 eV of an edge of amorphous Si₃N₄ may be that of a carrier which the glass traps by itself, beside the defect.", "With the passivant: Other charges were tried only in r²SCAN, which gave none that HSE06 took up. This cell can't show a shallow level."], "conventions": "Edges, levels and orbitals count from each functional's own valence edge of amorphous Si₃N₄, where that layer comes nearest to the bare defect. A built-in field makes that edge vary with depth, which moves any energy that changes the charge. A binding energy is what it takes to remove the passivant, and a reaction energy is negative where passivation gives energy off. An energy at an edge or at mid-gap has the Fermi level there in amorphous Si₃N₄, and each defect in its lowest held charge. Atoms keep their numbers in the clean stack, added ones follow those, and z runs across the layers. Each near atom is at its periodic image nearest the defect, so a bond may cross the cell's edge. An IAO charge is an atom's charge in our DFT code's intrinsic atomic orbitals.", "band_edges_eV": {"HSE06": {"amorphous Si₃N₄": {"valence": 0.0, "conduction": 4.44}, "amorphous SiO₂": {"valence": -2.62, "conduction": 4.86}}, "HISS": {"amorphous Si₃N₄": {"valence": 0.0, "conduction": 5.27}, "amorphous SiO₂": {"valence": -2.85, "conduction": 5.69}}, "TASK": {"amorphous Si₃N₄": {"valence": 0.0, "conduction": 4.51}, "amorphous SiO₂": {"valence": -2.59, "conduction": 5.91}}, "r²SCAN": {"amorphous Si₃N₄": {"valence": 0.0, "conduction": 3.55}, "amorphous SiO₂": {"valence": -2.37, "conduction": 3.99}}}, "binding_energy_eV": {"against a free H atom": {"with both in charge 0": {"HSE06": 5.16, "HISS": 5.22, "r²SCAN": 5.11}, "at the valence edge": {"HSE06": 5.16, "HISS": 5.22, "r²SCAN": 5.11}, "at mid-gap": {"HSE06": 4.02, "HISS": 4.25, "r²SCAN": 3.81}, "at the conduction edge": {"HSE06": 1.8, "HISS": 1.61, "r²SCAN": 2.03}}}, "reaction_energy_at_mid-gap_eV": {"exchanging atoms with H₂ molecules": {"HSE06": -1.76, "HISS": -1.99, "r²SCAN": -1.48}}, "effect on the gap of amorphous Si₃N₄": {"bare, it has a deep level in the gap; with the passivant, it is neutral across the gap": ["HSE06", "HISS", "r²SCAN"]}, "lowest_held_charges_as_the_Fermi_level_rises_through_that_gap": {"bare": {"HSE06": ["0", "−1"], "HISS": ["0", "−1"], "TASK": ["0", "−1"], "r²SCAN": ["0", "−1"]}, "passivated": {"HSE06": ["0"], "HISS": ["0"], "r²SCAN": ["0"]}}, "charge_transition_levels_eV": {"bare": {"0/−1": {"HSE06": 1.08, "HISS": 1.67, "TASK": 0.46, "r²SCAN": 0.47}}, "passivated": "No deep level was found."}, "agreement_of_the_functionals": {"spread_of_the_binding_energy_at_mid-gap": "0.44 eV, or 11% of HSE06's binding energy", "all_give_the_reaction_with_the_elements_one_sign": true, "all_give_one_effect_on_the_gap": true}, "bare_at_mid-gap_in_HSE06": [{"charge": "−1", "net_spin_moment_mu_B": 0, "atoms": [{"atom": "N86", "bonds_angstrom": {"Si132": 1.661, "Si168": 1.669}, "bond_angles_degrees": [87.5], "iao_charge": -1.24, "iao_charge_in_the_clean_stack": -1.06}], "largest_move_of_a_host_atom_angstrom": {"within 5 Å": 0.73, "beyond": 0.09}, "localised_orbitals": [{"eV": 0.08, "spin": "both", "filling": 1.0, "share_on_the_near_atoms": 0.67, "largest_shares": {"N86": 0.38, "N52": 0.09, "N74": 0.07}}, {"eV": 0.68, "spin": "both", "filling": 1.0, "share_on_the_near_atoms": 0.93, "largest_shares": {"N86": 0.64}}], "included_correction_for_periodic_images_eV": 0.14}], "passivated_in_HSE06": [{"charge": "0", "net_spin_moment_mu_B": 0, "atoms": [{"atom": "N86", "bonds_angstrom": {"H87": 1.006, "Si132": 1.701, "Si168": 1.722}, "bond_angles_degrees": [90.4, 127.9, 130.3], "iao_charge": -1.06, "iao_charge_in_the_clean_stack": -1.06}, {"atom": "H87", "bonds_angstrom": {"N86": 1.006}, "iao_charge": 0.32, "iao_charge_in_the_clean_stack": 0.32}], "distances_across_the_defect_angstrom": {"N86–H87": 1.01}, "largest_move_of_a_host_atom_angstrom": {"within 5 Å": 0.01, "beyond": 0.0}, "included_correction_for_periodic_images_eV": 0.0, "near_atoms_angstrom": {"N86": [0.34, 0.32, -0.2], "H87": [-0.34, -0.32, 0.2], "Si132": [1.07, 0.26, -1.73], "Si168": [0.33, 2.04, -0.25], "H73": [1.83, -0.85, 1.32], "O240": [0.02, -0.18, -2.91], "N52": [1.16, 2.01, -1.78], "N42": [-1.25, 2.69, -0.52], "N6": [0.73, 0.45, 2.9], "N80": [2.67, -0.35, -1.52], "Si171": [-1.02, 0.39, 2.94], "N50": [-1.48, -1.21, 2.51], "N46": [1.1, 2.79, 1.09], "N72": [2.79, -1.17, 1.16], "N9": [-1.63, 1.81, 2.16], "N45": [-1.74, -2.95, -0.27], "Si189": [3.51, -0.14, -0.01], "H69": [-2.86, -0.46, -2.1], "Si148": [-0.28, -3.72, -0.85]}}], "hydrogen's_vibrations_in_r²SCAN": {"charge": "0", "stretches_with_only_that_bond's_atoms_moving_per_cm": [{"bond": "N86–H87", "length_angstrom": 1.008, "with_H": {"harmonic": 3592, "anharmonic_fundamental": 3443}, "with_D": {"harmonic": 2625, "anharmonic_fundamental": 2545}}], "harmonic_modes_of_its_H_with_all_other_atoms_held_per_cm": [487, 967, 3469], "their_zero_point_energy_eV": {"H": 0.305, "D": 0.216}}, "charges_tried_and_not_held_with_the_passivant": {"r²SCAN": {"+2": "a hole lay in the stack's own filled states, wholly or in part"}}, "run_times": ["r²SCAN relaxation in our DFT code (264 atoms): 46 s on 16 vCPUs (AMD EPYC).", "search of the defect's forms with the learned potential PET-MAD, 2 runs (263 to 264 atoms): 236 to 323 s each on 16 vCPUs (AMD EPYC, Intel Xeon).", "r²SCAN single point with a search for lower states in our DFT code (264 atoms): 84 s on 16 vCPUs (AMD EPYC).", "r²SCAN rough single points on the proposed forms in our DFT code, 2 runs (263 to 264 atoms): 83 to 101 s each on 16 vCPUs (AMD EPYC, Intel Xeon).", "r²SCAN relaxation in our DFT code, 11 runs (263 to 264 atoms): 9 to 19 s each on one H100.", "r²SCAN single point with a search for lower states in our DFT code, 3 runs (263 to 264 atoms): 11 to 12 s each on one H100.", "HSE06 relaxation in our DFT code (264 atoms): 16 s on one H200.", "HSE06 single point with a search for lower states in our DFT code, 4 runs (263 to 264 atoms): 28 to 34 s each on one H100.", "HSE06 relaxation in our DFT code, 4 runs (263 to 264 atoms): 15 to 29 s each on one H100.", "HISS single point with a search for lower states in our DFT code, 3 runs (263 to 264 atoms): 43 to 50 s each on one H100.", "HISS single point with a search for lower states in our DFT code (264 atoms): 40 s on one H200.", "TASK single point with a search for lower states in our DFT code, 2 runs (263 atoms): 11 to 14 s each on one H100.", "TASK single point with a search for lower states in our DFT code (264 atoms): 91 s on 16 vCPUs (AMD EPYC).", "relaxations with a learned potential, and not DFT (264 atoms): 9 s on one shared H100.", "r²SCAN displacements of hydrogen in our DFT code (264 atoms): 516 s on 16 vCPUs (AMD EPYC 9755)."]}